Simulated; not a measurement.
{"formula": "Li6Zr2O7", "space_group": "C2/c", "property": "spin–orbit splittings at the band edges", "method": {"name": "r²SCAN with spin–orbit coupling", "program": "dft", "known_error": "In our tests on 11 semiconductors with no atom heavier than tellurium, r²SCAN's split-off energies were typically 5% under the measured ones (in Carrier and Wei, arXiv:cond-mat/0403409), while its gaps are usually too narrow, and its spin splittings have had only one test against measurement (Sakano et al., arXiv:1205.3005)."}, "notes": ["The bands, and so the gap, were made self-consistent with spin–orbit coupling, with no atom moved.", "The crystal has an inversion, which with time reversal keeps every level twofold, so no band's spins are split.", "Coordinates of k are in the reciprocal axes of the conventional cell.", "The remaining notes are on the crystal's structure and ground state.", "The gap in r²SCAN is typically 20 to 30% too narrow, by our tests."], "values": {"r²SCAN_gap_without_the_coupling_eV": 4.63, "r²SCAN_gap_with_the_coupling_eV": 4.63, "valence_top_at": "Γ", "conduction_bottom_at": "zone-boundary point k = (0, 0, 0.5)", "valence_spin_splitting_meV": 0, "valence_spin_splitting_coefficient_α_eV_Å": 0, "conduction_spin_splitting_meV": 0, "conduction_spin_splitting_coefficient_α_eV_Å": 0}, "structure": {"cell": {"a": 10.418, "b": 5.979, "c": 10.198, "beta": 100.21}, "sites": [["Li", "8f", 0.0599, 0.1441, 0.0841], ["Li", "8f", 0.0671, 0.3995, 0.6015], ["Li", "8f", 0.2064, 0.1286, 0.8956], ["Zr", "8f", 0.1834, 0.3791, 0.3645], ["O", "4e", 0, 0.3428, 0.25], ["O", "8f", 0.1214, 0.3772, 0.9785], ["O", "8f", 0.1326, 0.1311, 0.5023], ["O", "8f", 0.2543, 0.1131, 0.2574]], "relaxed_in": "r²SCAN", "starting_structure": "a measured one from the Crystallography Open Database"}, "ground_state": {"method": "r²SCAN", "program": "dft", "energy_above_hull_meV_per_atom": 0, "magnetic_order": "none"}, "notes_on_the_results": {"notes": ["Without the coupling, neither edge is a threefold level that lies clear of the other bands, so no split-off energy is given."]}, "run_times": {"this_property": ["r²SCAN+SOC single point with band energies (30 atoms, 36 k-points, with a search for the band edges over many further k-points): 23 s on 16 vCPUs (AMD EPYC)."]}}